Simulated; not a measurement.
{"formula": "Sr2InSn3", "space_group": "Cm", "property": "electric field gradients and quadrupole couplings", "method": {"name": "r²SCAN", "program": "dft", "known_error": "In our tests on 74 crystals, 83 quadrupole couplings of various elements lay typically 10% from the measured ones, and within 25% four times in five, though small ones can be far off."}, "notes": ["The gradients are for atoms at rest. Vzz is the tensor's principal value of largest size. A coupling is the size of eQVzz/h, for the isotope's tabulated quadrupole moment Q (Stone, IAEA, INDC(NDS)-0833, 2021). A site's number counts its element's sites in the structure's order.", "Spin–orbit coupling is left out, which can move the gradients at and beside In and Sn. In our tests it moved some heavy elements' by next to nothing, and Bi's in Bi₂Se₃ by over half."], "caution": "Some of these results are doubtful; see the notes after them.", "structure": {"cell": {"a": 12.518, "b": 4.747, "c": 7.857, "beta": 127.21}, "sites": [["Sr", "2a", 0, 0, 0], ["Sr", "2a", 0.1291, 0, 0.6305], ["In", "2a", 0.4062, 0, 0.2237], ["Sn", "2a", 0.4087, 0, 0.6145], ["Sn", "2a", 0.7187, 0, 0.4065], ["Sn", "2a", 0.7271, 0, 0.027]], "relaxed_in": "r²SCAN", "starting_structure": "a calculated one from the Alexandria database"}, "values": {"sites": {"Sr1": {"Vzz_1e21_V_per_m2": 2.48, "asymmetry": 0.09, "isotope": "87Sr", "quadrupole_coupling_size_MHz": 18.3, "highest_NQR_line_MHz": 3.04}, "Sr2": {"Vzz_1e21_V_per_m2": 2.27, "asymmetry": 0.06, "isotope": "87Sr", "quadrupole_coupling_size_MHz": 16.8, "highest_NQR_line_MHz": 2.8}, "In": {"Vzz_1e21_V_per_m2": 5.37, "asymmetry": 0.78, "Vzz_axis": "towards a neighbouring Sn", "isotope": "115In", "quadrupole_coupling_size_MHz": 100, "highest_NQR_line_MHz": 15.8}, "Sn1": {"Vzz_1e21_V_per_m2": 14.8, "asymmetry": 0.92}, "Sn2": {"Vzz_1e21_V_per_m2": 7.87, "asymmetry": 0.43}, "Sn3": {"Vzz_1e21_V_per_m2": -9.07, "asymmetry": 0.8}}}, "ground_state": {"method": "r²SCAN", "program": "dft", "energy_above_hull_meV_per_atom": 79, "magnetic_order": "none"}, "notes_on_the_results": {"notes": ["By Löwdin's projections, In's p orbital along the axis of Vzz holds 0.64 electrons, and the two across it 0.71 each on average. These counts move charge from anions to cations, so they compare only between sites with like neighbours, and to about 0.03 electron. In our tests an imbalance of under 0.2 electron followed the gradient poorly.", "At Sr1, Sr2, Sn1, Sn2 and Sn3, a coarser mesh of k-points may change the gradient by up to a quarter, or by 0.04 × 10²¹ V/m² where it is small.", "Where the asymmetry is near 1, Vzz's sign and axis say little."]}, "run_times": {"this_property": ["r²SCAN single point with electric field gradients, 2 runs (6 atoms): 17 s (1,080 k-points) and 34 s (2,268 k-points) on 16 vCPUs (AMD EPYC).", "r²SCAN single point (6 atoms, 480 k-points): 45 s on 4 vCPUs (AMD EPYC).", "Together these used 17 vCPU-minutes."]}}